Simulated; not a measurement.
{"formula": "SbAsO3", "space_group": "P2_1/c", "property": "core-level binding energy in X-ray photoemission", "of": {"line": "Sb 3d5/2"}, "method": {"name": "HSE06 without the valence electrons' spin–orbit coupling, with a core electron taken out of one atom in a supercell of 80 atoms, and the valence electrons relaxed (ΔSCF)", "program": "dft", "known_error": "In our tests without moments, this calculation in HSE06 put 15 measured lines of elements past Ti too low by 0.4 to 2.8 eV, so only differences between one element's crystals should be set against measurements."}, "notes": ["The hole leaves the supercell charged. The DFT code adds 0.43 eV for its periodic images, with the electrons' permittivity of 4.0 to 4.6 that it gives in r²SCAN.", "Counted from the valence band's top, an energy tells as much of that top as of the atom's charge, and a spectrum that is counted from the Fermi level would lie higher.", "The energies are the calculation's own, with no measured line to set their scale. In the supercell, the DFT code's search for a lower state of the electrons was off. Satellites, vibrations and surfaces are left out.", "The remaining notes are on the crystal's structure and ground state.", "The gap in r²SCAN+rVV10 is typically 20 to 30% too narrow, by our tests."], "values": {"binding_energy_from_the_valence_band_top_eV": 525.5, "counted_from": "the valence band's top"}, "structure": {"cell": {"a": 4.553, "b": 13, "c": 6.735, "beta": 127.26}, "sites": [["Sb", "4e", 0.1846, 0.1444, 0.1772], ["As", "4e", 0.2801, 0.094, 0.7442], ["O", "4e", 0.0162, 0.5935, 0.6658], ["O", "4e", 0.1369, 0.2102, 0.5687], ["O", "4e", 0.3452, 0.6396, 0.4526]], "relaxed_in": "r²SCAN+rVV10", "starting_structure": "a measured one from the Crystallography Open Database"}, "ground_state": {"method": "r²SCAN+rVV10", "program": "dft", "energy_above_hull_meV_per_atom": 0, "magnetic_order": "none"}, "notes_on_the_results": {"notes": ["The same calculation in plain r²SCAN gives 528.42 eV. Part of that difference is the core's own, and alike in all of the element's crystals."]}, "run_times": {"this_property": ["HSE06 single point (20 atoms, 16 k-points): 18 s on 16 vCPUs (AMD EPYC).", "r²SCAN DFPT permittivity and Born charges with their ground state (20 atoms, 30 k-points, further k-points of its own for the field's response): 19 s on 16 vCPUs (AMD EPYC).", "pydefect, image-charge correction: 3 s on 4 vCPUs (AMD EPYC).", "HSE06 ΔSCF core-level binding energy from a ground state and a spin-polarised core-hole run (80 atoms, 4 k-points): 58 min on 32 vCPUs (AMD EPYC).", "r²SCAN+rVV10 single point (20 atoms, 16 k-points): 11 s on 4 vCPUs (AMD EPYC).", "r²SCAN single point (20 atoms, 16 k-points): 4 s on 4 vCPUs (AMD EPYC).", "r²SCAN ΔSCF core-level binding energy from a ground state and a spin-polarised core-hole run (80 atoms, 4 k-points): 1.8 min on 16 vCPUs (AMD EPYC).", "Together these used 32 vCPU-hours."]}}